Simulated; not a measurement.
{"formula": "Sc3AsTe", "space_group": "P2_1/m", "property": "plasma frequency and Fermi velocity", "method": {"name": "r²SCAN", "program": "The DFT code and BoltzTraP2 26.3.1", "known_error": "In our tests on 28 metals, its plasma frequencies missed the measured ones by 13% in the median and were mostly too high, most of all in the magnets Fe and FeSn, at 1.7 and 2.6 times the measured."}, "notes": ["BoltzTraP2 interpolated the bands from 349 irreducible k-points. The sums over the Fermi surface are at 300 K, without spin–orbit coupling. The plasma frequency is Drude's, unscreened. All electrons are taken to have one mean free path λ, which isn't calculated. Correlations that make electrons heavier are left out.", "These are the figures of the magnetic order that is given, and can change much with that order."], "caution": "The crystal's structure or ground state is in some doubt; see the notes after the results.", "structure": {"cell": {"a": 6.461, "b": 3.988, "c": 8.858, "beta": 95.59}, "sites": [["Sc", "2e", 0.0176, 0.25, 0.1686], ["Sc", "2e", 0.5234, 0.25, 0.1706], ["Sc", "2e", 0.6881, 0.25, 0.5846], ["As", "2e", 0.7394, 0.25, 0.9176], ["Te", "2e", 0.2081, 0.25, 0.6515]], "relaxed_in": "r²SCAN", "starting_structure": "a calculated one from the Alexandria database"}, "values": {"plasma_frequency_eV": 1.85, "rms_fermi_velocity_1e5_m_per_s": 2.36, "resistivity_times_mean_free_path_1e-16_ohm_m2": 35.4, "lowest_plasma_frequency_eV": 1.57, "highest_plasma_frequency_eV": 2.18, "resistivity_times_mean_free_path_along_best_axis_1e-16_ohm_m2": 24.8, "resistivity_times_mean_free_path_along_worst_axis_1e-16_ohm_m2": 49.6}, "ground_state": {"method": "r²SCAN", "program": "dft", "energy_above_hull_meV_per_atom": 66, "magnetic_order": "antiferromagnetic", "kind_of_order_is_decided_in_this_method": false}, "notes_on_the_results": {"notes": ["The plasma frequency is 2.18 eV along b, 1.73 at 15° from [10−1] and 1.57 at 3° from [101], with a root mean square of 1.85. On their own k-mesh, these sums have 0.53 states per eV and atom at the Fermi level.", "The resistivity times λ is 24.8 × 10⁻¹⁶ Ω m² along b, 41.2 at 15° from [10−1] and 49.6 at 3° from [101], with a harmonic mean of 35.4.", "The remaining notes are on the crystal's structure and ground state.", "The magnetic order is undecided, since the lowest states are too close to rank with confidence. DFT often gives a metal weak moments that the real one lacks, so this one's may not be real."]}, "run_times": {"this_property": ["r²SCAN single point with band energies, 5 runs (20 atoms, 220 k-points, spin-polarised): from 49 s (bands at 52 k-points) to 1.9 min (bands at 349 k-points) on 16 vCPUs (AMD EPYC), summing to 7.5 min.", "BoltzTraP2, band interpolation and Boltzmann transport, 3 runs (20 atoms): from 3 s (18 bands, 52 irreducible k-points) to 5 s (18 bands, 349 irreducible k-points) on 4 vCPUs (AMD EPYC), summing to 12 s.", "Together these used 2.0 vCPU-hours."]}}